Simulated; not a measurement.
{"formula": "Rb2Hg3Br8", "space_group": "C2/m", "property": "Bader charges", "method": {"name": "r²SCAN+rVV10, with Bader's analysis of the density", "program": "our DFT code", "known_error": "In our tests on over 100 crystals, our DFT code's and VASP's mean charges of an element differed by 0.01 e in the median, and by about 0.3 e at most, in perchlorates, where our DFT code's match a calculation with all the electrons."}, "notes": ["Sites are numbered by element in the order of the structure's list, and are given only where an element's atoms differ by 0.05 e or more.", "A Bader charge is not an oxidation state: in a salt it's usually smaller, and in an alloy it also counts how the atoms share the space.", "Our own script averages the atoms' charges, and gives any maximum of the density on a bond between two like atoms of a non-metal or metalloid to those atoms.", "The values leave out spin–orbit coupling.", "The remaining notes are on the crystal's structure and ground state.", "The gap of a halide in r²SCAN+rVV10 is typically 25 to 35% too narrow, by our tests."], "caution": "The crystal's structure or ground state is in some doubt; see the notes after the results.", "values": {"mean_charges_e": {"Rb": 0.86, "Hg": 0.72, "Br": -0.48}, "charges_of_unlike_sites_e": {"Br1": -0.43, "Br2": -0.55, "Br3": -0.48}, "mean_basin_volumes_Å3": {"Rb": 28.4, "Hg": 25.0, "Br": 39.0}}, "structure": {"cell": {"a": 15.459, "b": 10.814, "c": 5.91, "beta": 107.62}, "sites": [["Rb", "4i", 0.2684, 0, 1.0068], ["Hg", "2a", 0, 0, 0], ["Hg", "4h", 0, 0.3106, 0.5], ["Br", "4i", 0.1213, 0, 0.3845], ["Br", "4i", 0.3949, 0, 0.6124], ["Br", "8j", 0.1077, 0.2339, 0.8902]], "relaxed_in": "r²SCAN+rVV10", "starting_structure": "a calculated one from the Open Quantum Materials Database"}, "ground_state": {"method": "r²SCAN+rVV10", "program": "our DFT code", "energy_above_hull_meV_per_atom": 41, "magnetic_order": "none"}, "notes_on_the_results": {"notes": ["The basins leave out 6% of the cell, where the density is under 0.001 electrons per bohr³.", "The remaining notes are on the crystal's structure and ground state.", "The crystal's relaxation moved far from the starting structure."]}, "run_times": {"this_property": ["Our DFT code, r²SCAN+rVV10 single point with Bader charges (13 atoms, 80 k-points): 23 s on 16 vCPUs (Intel Xeon)."]}}